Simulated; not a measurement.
{"formula": "C6H11AlCl2O", "space_group": "P-1", "property": "relaxed structure and formation energy", "method": {"name": "r²SCAN+rVV10", "program": "dft", "known_error": "On molecular and organic crystals with hydrogen in our tests, none with a Hubbard U, it put 14 formation energies 0.1 eV per atom below their measured enthalpies, and made volumes 5% too small, on average. Its competing phases and elements may have used any of our builds. Put on one zero, their energies agreed within 0.13 meV per atom in nine of ten, but about one magnetic run in fifty ended in another state."}, "notes": ["A learned potential took the relaxation's first steps, and DFT finished it. No distortion of lower symmetry was looked for, except any that an order of spins or orbitals brings, so the crystal may be unstable against one.", "The hull is built from a list of measured and predicted phases of these elements, in the same method. Most of those were relaxed by a learned potential and then loosely by DFT, which in a few left the potential's cell as it was.", "The formation energy leaves out zero-point energy, which matters with so much hydrogen.", "The cohesive energy is relative to free atoms, and not to free molecules.", "An organic compound can lie far above the hull and still keep, since its bonds change only over high barriers.", "The groups are judged by their atoms' distances, and leave out bonds to metals.", "A label such as H1 counts that element's sites, in the structure's order.", "The formation energy is relative to fcc Al, H₂ molecules, graphite, O₂ molecules and Cl₂ molecules.", "Our list of phases has no other structure of this formula, so none was compared.", "In a crystal of molecules, the gap in r²SCAN+rVV10 was typically 35 to 45% narrower than by G₀W₀ in our tests."], "caution": "Some of these results are doubtful; see the notes after them.", "values": {"formation_energy_eV_per_atom": -0.549, "energy_above_hull_meV_per_atom": 59, "cohesive_energy_eV_per_atom": 4.41, "band_gap_eV": 6.38, "density_g_per_cm3": 1.54, "volume_Å3_per_atom": 10.11, "magnetic_order": "none", "covalent_groups_of_non_metals_per_formula_unit": {"C6H11O": 1}, "dimensions_of_bonding": 0, "is_polar": false, "nearest_neighbours_Å": {"H–C": 1.09, "C–O": 1.47, "Al–O": 1.81, "Al–Cl": 2.1}, "neighbours": {"Al": "2 O at 1.81 Å (82° apart) and 2 Cl at 2.10 and 2.11 Å [AlO₂Cl₂, with angles of 82, 113, 114 and 116°]", "H1, H2, H3, H4, H5, H6, H7, H8, H9, H10 and H11": "1 C at 1.09 to 1.10 Å", "C1, C2, C4, C5 and C6": "2 H at 1.09 to 1.10 Å (107 to 108° apart) and 2 C at 1.51 to 1.53 Å (C–C–C 110 to 112°)", "C3": "1 H at 1.09 Å, 1 O at 1.47 Å and 2 C at 1.51 Å", "O": "1 C at 1.47 Å and 2 Al at 1.81 Å", "Cl1 and Cl2": "1 Al at 2.10 to 2.11 Å"}, "shortest_distances_of_other_pairs_Å": {"Al–Al": 2.73}, "lowest_mixture_of_other_formulas": [{"formula": "CH4", "space_group": "I-43m", "share_of_atoms": 0.595, "formation_energy_eV_per_atom": -0.258, "structure_is_from": "the Materials Project"}, {"formula": "C", "share_of_atoms": 0.167}, {"formula": "AlCl3", "space_group": "C2/m", "share_of_atoms": 0.111, "formation_energy_eV_per_atom": -1.856, "structure_is_from": "the Materials Project"}, {"formula": "AlCl3·6H2O", "space_group": "R-3c", "share_of_atoms": 0.087, "formation_energy_eV_per_atom": -1.316, "structure_is_from": "the Materials Project"}, {"formula": "Al2O3", "space_group": "R-3c", "share_of_atoms": 0.04, "formation_energy_eV_per_atom": -3.369, "structure_is_from": "the Materials Project"}], "energy_above_that_mixture_meV_per_atom": 59}, "measured": ["Measured at 120 K: a = 6.566 Å, b = 8.509 Å, c = 8.828 Å, α = 97.73°, β = 111.79° and γ = 99.25° (Inorganic Chemistry, 2009; COD 4302986). The relaxed volume is 3.9% smaller. In the measured cell, the relaxed fractional coordinates put every atom but H within 0.13 Å of its measured place, and every H within 0.22 Å. A measured place of H is often rough, above all where it was found with X-rays, which hardly see H and put it too near the atom that it is bonded to.", "Measured: volume 10.52 Å³/atom (120 K, diffraction)."], "structure": {"cell": {"a": 6.497, "b": 8.473, "c": 8.672, "alpha": 100.66, "beta": 111.24, "gamma": 98.66}, "sites": [["Al", "2i", 0.1331, 0.1359, 0.1305], ["H", "2i", 0.0306, 0.6614, 0.4971], ["H", "2i", 0.0271, 0.7041, 0.2201], ["H", "2i", 0.107, 0.1773, 0.4822], ["H", "2i", 0.1629, 0.889, 0.3839], ["H", "2i", 0.1898, 0.0095, 0.7129], ["H", "2i", 0.3089, 0.5013, 0.7614], ["H", "2i", 0.3899, 0.4417, 0.5908], ["H", "2i", 0.3435, 0.6066, 0.1379], ["H", "2i", 0.3824, 0.332, 0.9934], ["H", "2i", 0.4797, 0.7906, 0.3009], ["H", "2i", 0.5191, 0.168, 0.9745], ["C", "2i", -0.0009, 0.8005, 0.3084], ["C", "2i", 0.0916, 0.2764, 0.5758], ["C", "2i", 0.1704, 0.1153, 0.7959], ["C", "2i", 0.3251, 0.3943, 0.6776], ["C", "2i", 0.4006, 0.2326, 0.9012], ["C", "2i", 0.4913, 0.308, 0.7845], ["O", "2i", 0.0836, 0.0466, 0.9103], ["Cl", "2i", 0.026, 0.3567, 0.1684], ["Cl", "2i", 0.4563, 0.1442, 0.3144]], "relaxed_in": "r²SCAN+rVV10", "before_relaxation": {"source": "a measured one from the Crystallography Open Database", "space_group": "P-1", "cell": {"a": 6.566, "b": 8.509, "c": 8.828, "alpha": 97.73, "beta": 111.79, "gamma": 99.25}, "sites": [["Al", "2i", 0.1289, 0.1327, 0.1243], ["H", "2i", 0.026, 0.6604, 0.4906], ["H", "2i", 0.0313, 0.7098, 0.2357], ["H", "2i", 0.0926, 0.1916, 0.4924], ["H", "2i", 0.15, 0.8757, 0.3743], ["H", "2i", 0.1819, 0.0297, 0.7211], ["H", "2i", 0.2982, 0.4899, 0.7383], ["H", "2i", 0.3683, 0.4353, 0.5871], ["H", "2i", 0.3764, 0.6104, 0.158], ["H", "2i", 0.3775, 0.3228, 0.9742], ["H", "2i", 0.4946, 0.7767, 0.2957], ["H", "2i", 0.4985, 0.1755, 0.9595], ["C", "2i", 0.005, 0.7959, 0.3088], ["C", "2i", 0.0821, 0.2794, 0.5731], ["C", "2i", 0.1639, 0.1204, 0.7962], ["C", "2i", 0.312, 0.3949, 0.6676], ["C", "2i", 0.3909, 0.2354, 0.8948], ["C", "2i", 0.4783, 0.3101, 0.7761], ["O", "2i", 0.0793, 0.051, 0.912], ["Cl", "2i", 0.0156, 0.3455, 0.1565], ["Cl", "2i", 0.4486, 0.1399, 0.3038]]}}, "notes_on_the_results": {"notes": ["Through its 2 O and 2 Cl, Al shares an edge with 1 Al. That count leaves out C.", "The strongest bonds, judged by their lengths, form separate Al₂H₂₂C₁₂O₂Cl₄ groups, and the shortest contact between those is H–H at 2.19 Å. Between atoms other than H it is C–Cl at 3.61 Å.", "No moments survive from a start with parallel spins.", "Whether the band gap is direct is left open, since the calculated cell is nearly 2 copies of a smaller one, whose bands it folds together."]}, "run_times": {"relaxation_and_ground_state": ["The learned potential PET-MAD, first guess at the structure, which DFT may not use (42 atoms): 19 s on 4 vCPUs (AMD EPYC).", "r²SCAN+rVV10 single point (42 atoms, 24 k-points, spin-polarised): 13 s on 16 vCPUs (Intel Xeon).", "r²SCAN+rVV10 relaxation, 3 runs (42 atoms): from 15 s (36 k-points, 2 steps) to 29 s (24 k-points, 11 steps) on 16 vCPUs (Intel Xeon), summing to 63 s.", "r²SCAN+rVV10 single point with band energies, 2 runs (42 atoms, 36 k-points): 15 s (bands at 116 k-points) and 17 s (bands at 32 k-points) on 16 vCPUs (Intel Xeon).", "Together these used 30 vCPU-minutes."]}}